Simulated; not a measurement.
{"formula": "Mn2GeO4", "space_group": "Pnma", "property": "surface energy and band edges", "of": {"face": "(1 1 0)", "termination": "2 O, with GeO at 0.81 Å beneath it as cut"}, "method": {"name": "r²SCAN+U (U = 1.7 eV on Mn) on a slab", "program": "dft"}, "notes": ["The cut isn't flat, but goes round some atoms.", "The cut breaks 19.1 Mn–O (2.13 to 2.26 Å) bonds per nm², for the two new faces together.", "With a U, the d or f electrons at a face may have several states, and no other was sought.", "The slab is bare and stoichiometric. A learned potential (PET-OMat) chose its cut and starting positions, from which r²SCAN+U relaxed it, with its middle held.", "The remaining notes are on the crystal's structure and ground state.", "In our tests on oxides of divalent Mn or Ni, the gap in r²SCAN with a U was mostly too narrow, by up to 1.8 eV.", "r²SCAN+U can choose the wrong magnetic order, or give one to a crystal that really has none."], "caution": "Some of these results are doubtful; see the notes after them.", "values": {"surface_energy_J_per_m2": null, "ionisation_energy_eV": null, "electron_affinity_eV": null}, "structure": {"cell": {"a": 10.704, "b": 6.311, "c": 5.067}, "sites": [["Mn", "4a", 0, 0, 0], ["Mn", "4c", 0.2201, 0.25, 0.489], ["Ge", "4c", 0.4031, 0.25, 0.9341], ["O", "4c", 0.0537, 0.25, 0.7198], ["O", "4c", 0.4064, 0.25, 0.2775], ["O", "8d", 0.1652, 0.5295, 0.2743]], "relaxed_in": "r²SCAN+U (U = 1.7 eV on Mn)", "starting_structure": "a calculated one from the Materials Project", "slab": {"atoms": 84, "thickness_A": 16.3, "surface_cell": {"a": 5.07, "b": 12.43, "gamma": 90.0}}}, "ground_state": {"method": "r²SCAN+U", "program": "dft", "energy_above_hull_meV_per_atom": 0, "magnetic_order": "antiferromagnetic"}, "notes_on_the_results": {"notes": ["More than 3.5 Å below the face, neighbouring atoms move 0.6 Å against each other as the slab relaxes, so it may no longer be a piece of this crystal. So its figures are unreliable, and none is given as a value."], "on_the_method": {"known_error": "None applies, since it gives no value."}}, "run_times": {"this_property": ["The learned potential PET-OMat, first guess at the structure, which DFT may not use (28 atoms): 13 s on 4 vCPUs (AMD EPYC).", "The learned potential PET-OMat, screening and relaxations of candidate slabs, 4 runs: from 61 s (at most 96 atoms, 1 face) to 5.6 min (at most 96 atoms, 9 faces) on 16 vCPUs, summing to 13 min.", "r²SCAN+U relaxation in a fixed cell, 7 runs (spin-polarised, cell with vacuum): from 22 s (28 atoms, 12 k-points, 5 steps) to 4.0 min (84 atoms, 10 k-points, 8 steps) on 16 vCPUs (AMD EPYC), summing to 14 min.", "r²SCAN+U single point, 3 runs (28 atoms, spin-polarised): from 26 s (48 k-points) to 1.8 min (16 k-points, cell with vacuum) on 4 vCPUs, summing to 2.9 min.", "r²SCAN+U single point, 10 runs (spin-polarised): from 15 s (28 atoms, 32 k-points) to 3.4 min (84 atoms, 18 k-points, cell with vacuum) on 16 vCPUs, summing to 11 min.", "r²SCAN+U single point with band energies, 3 runs (bands at 22 k-points, spin-polarised, cell with vacuum): from 1.9 min (56 atoms, 16 k-points) to 6.1 min (84 atoms, 18 k-points) on 16 vCPUs (AMD EPYC), summing to 12 min.", "r²SCAN+U single point with band energies (28 atoms, 24 k-points, bands at 1 k-point, spin-polarised): 28 s on 4 vCPUs (AMD EPYC).", "HSE06 single point with band energies (28 atoms, 24 k-points, bands at 1 k-point, spin-polarised): 65 s on 16 vCPUs (AMD EPYC).", "HSE06 single point, 2 runs (spin-polarised, cell with vacuum): 59 s (28 atoms, 6 k-points) and 2.2 min (56 atoms, 3 k-points) on 16 vCPUs (AMD EPYC).", "Together these used 15 vCPU-hours.", "These runs were for 4 cuts of its faces together."]}}